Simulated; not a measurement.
{"material": "amorphous B₆₂N₂₉C₉ at 3.236 g/cm³", "nominal_atomic_percent": {"B": 62.0, "C": 9.0, "N": 29.0}, "how_its_cells_were_made": "Learned potentials (NEPs) cooled 6 melts of about 100 atoms (starting temperature 4600 to 4900 K) at 10 to 43 K/ps, at the stated density. Of several coolings of each, the amorphous one of lowest energy was annealed by the learned potential PET-MAD. The amorphous ones were 6 from NEP89. VASP, in r²SCAN+rVV10 without spin, then relaxed each glass's atoms at 0 K. Springs hindered gas molecules from forming while it was hot. The density is an input. So fast a quench leaves far more dangling bonds than a real film has, and the composition may really crystallise or unmix.", "cell": "Number 4 of 6. One cell's values scatter about the glass's.", "atoms_in_the_cell": {"B": 63, "C": 9, "N": 29}, "structure": {"method": "A learned potential's quench, last relaxed in r²SCAN+rVV10 by our DFT code.", "cubic_cell_side_angstrom": 8.497, "positions_angstrom": {"B": [[4.73, 2.51, 0.62], [6.31, 6.91, 2.43], [3.04, 1.29, 2.14], [7.13, 0.88, 3.52], [5.33, 1.15, 6.86], [7.42, 4.82, 7.74], [3.77, 0.26, 8.43], [0.34, 3.13, 5.05], [5.89, 6.2, 7.99], [1.41, 0.76, 6.22], [4.0, 6.31, 6.01], [6.83, 1.26, 5.09], [6.27, 8.22, 4.62], [1.63, 4.18, 3.49], [6.18, 2.1, 8.27], [4.14, 3.45, 2.93], [0.66, 6.29, 2.89], [0.7, 2.75, 6.68], [3.37, 0.03, 5.78], [8.37, 4.21, 1.59], [1.11, 1.44, 0.26], [7.64, 2.99, 7.55], [2.44, 6.33, 4.82], [1.34, 5.63, 0.61], [2.77, 4.3, 5.96], [7.7, 0.56, 6.35], [3.99, 7.65, 3.07], [0.48, 4.11, 7.62], [4.12, 6.4, 4.25], [6.13, 2.81, 6.72], [3.1, 2.25, 7.19], [2.57, 2.13, 4.48], [4.79, 1.21, 3.84], [0.43, 7.63, 7.91], [0.79, 4.52, 5.77], [7.86, 1.93, 0.51], [7.33, 2.63, 4.47], [2.37, 3.45, 1.1], [6.42, 2.71, 2.43], [7.27, 4.81, 3.64], [0.21, 6.95, 5.49], [8.21, 0.18, 1.14], [4.59, 8.12, 4.65], [7.33, 6.46, 0.93], [6.21, 5.15, 6.42], [5.8, 4.73, 1.44], [0.04, 0.29, 2.93], [5.41, 0.43, 1.55], [0.64, 2.12, 2.58], [7.11, 7.6, 8.25], [1.56, 8.39, 3.71], [0.26, 5.64, 6.87], [7.8, 2.24, 6.02], [2.14, 7.71, 1.31], [4.7, 3.27, 5.46], [6.11, 7.58, 6.12], [6.68, 0.59, 0.43], [3.09, 5.7, 2.17], [4.24, 4.43, 7.83], [7.36, 7.66, 3.62], [7.95, 7.28, 2.22], [4.19, 6.5, 1.15], [2.61, 6.57, 7.49]], "C": [[5.43, 1.82, 5.49], [7.22, 6.93, 5.05], [7.9, 2.77, 1.83], [5.34, 5.41, 4.04], [6.65, 5.54, 4.91], [5.06, 3.96, 4.11], [2.85, 4.23, 2.45], [5.92, 1.28, 2.76], [6.56, 0.14, 7.25]], "N": [[1.66, 1.76, 7.3], [3.86, 0.85, 7.11], [4.12, 1.14, 1.04], [7.31, 5.0, 0.78], [1.76, 6.35, 1.79], [4.98, 5.43, 0.35], [5.33, 6.5, 6.69], [2.69, 8.36, 2.59], [5.26, 4.0, 6.69], [1.16, 4.24, 0.49], [5.05, 7.51, 1.97], [1.07, 8.45, 0.5], [1.24, 6.97, 4.23], [2.01, 4.88, 4.91], [0.23, 4.85, 2.99], [3.61, 2.02, 3.37], [3.28, 7.4, 0.19], [1.16, 6.35, 7.87], [1.83, 2.04, 1.5], [6.11, 5.49, 2.74], [3.28, 5.21, 7.0], [2.15, 0.77, 4.99], [3.54, 3.19, 8.39], [0.42, 8.23, 6.46], [1.27, 2.75, 3.9], [3.2, 2.93, 5.78], [2.8, 7.2, 6.19], [6.51, 3.5, 3.74], [5.22, 3.39, 1.75]]}}, "density": {"method": "It's an input.", "g_per_cm3": 3.24}, "pressure": {"method": "The static pressure at that density, in r²SCAN+rVV10 by our DFT code.", "known_error": "It was within 1.5 GPa of VASP's in 19 films. It depends on the quench, and isn't a prediction of a deposited film's stress.", "caution": "Some of these results are doubtful; see the notes after them.", "gpa": 25.2, "notes_on_the_results": {"caution": ["At this density the quenched network is strongly compressed, so the values below aren't those of a film that is free of stress."]}}, "thermal_conductivity": {"method": "Calculated by the harmonic theory of Allen and Feldman, in r²SCAN+rVV10 without spin, by our plane-wave PAW DFT code. That relaxed the cell's atoms again at its volume, to 0.003 eV/Å, and found its force constants by perturbation theory, at 500 eV and the k-point (¼, ¼, ¼). They were interpolated to 4×4×4 wavevectors. The long-ranged forces of the Born charges are left out in this cell, and the levels there are smeared by 0.05 eV. A mode's diffusivity sums its couplings to the others by the heat flux, and we gave that sum's delta function a Gaussian's standard deviation of 2.6 meV, which is four spacings of the lower half of the modes. The modes have Bose–Einstein statistics, and the structure is frozen at every temperature. Anharmonicity, the long free paths of sound waves, any electrons' heat and a film's interfaces are left out.", "known_error": "It failed its check, and can read far too low. For 17 films of silicon nitride, silicon and carbon at room temperature, it gave a median 0.7 of the measured value, and 0.4 to 1.0 for eight in ten. It told them apart no better than one constant does. Hydrogenated silicon came out at a third of the measured value, and a bulk diamond-like carbon at under a tenth. Three carbon films read 0.8 to 1.5 at room temperature, and 0.4 to 0.9 at 100 K.", "cautions": ["Some of these results are doubtful; see the notes after them."], "at_300_k_w_per_m_k": 2.45, "along_x_y_and_z_at_300_k_w_per_m_k": [2.28, 2.66, 2.4], "by_temperature_w_per_m_k": {"100 K": 0.519, "150 K": 1.04, "200 K": 1.57, "250 K": 2.05, "300 K": 2.45, "400 K": 3.03, "500 K": 3.41, "600 K": 3.65}, "notes_on_the_results": {"cautions": ["In this cell, halving or doubling the Gaussian changes the value at 300 K by 14%.", "In this cell, halving or doubling the Gaussian changes the value at 100 K by 43%.", "Its response to a field was very uneven, or off by over 10% by the program's estimate, so it was run again without the field."]}}, "run_times": ["r²SCAN+rVV10 relaxation, perturbation theory with a field and Allen–Feldman sums in our DFT code (101 atoms): 357 s on 16 vCPUs (AMD EPYC).", "r²SCAN+rVV10 relaxation, perturbation theory and Allen–Feldman sums in our DFT code (101 atoms): 267 s on 16 vCPUs (AMD EPYC)."]}